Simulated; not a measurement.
{"material": "amorphous SiO₂/largely crystalline HfO₂ with an oxide layer of 75% Ta and 25% Be", "family": "dipole layers between amorphous silica and largely crystalline hafnia", "design": {"dopant": "Ta", "codopant": "Be", "share": 25}, "added_cations_1e14_per_cm2": {"Be": 1.81, "Ta": 5.44}, "method": "Learned potentials made this structure. NEP89 quenched the two films, and PET-MAD relaxed them, and then, with every mass set to 25 u, melted the middle of the stack at 5000 K, held it at 3200 K for 4.5 ps, cooled it to 1400 K in 9 ps and then to 100 K, and relaxed it. r²SCAN at 500 eV (PAW, Γ point, dipole correction) then relaxed it for up to 12 steps, towards 0.12 eV/Å. Atoms tagged 0 stayed where the potentials put them, and those tagged 2 moved as one body. The undoped stacks' and crystalline oxides' values were calculated beforehand in the DFT code, with the same PAW files. A threshold shift is the vacuum step of a blank, which is the same stack with a layer of HfO₂, less this stack's.", "check_against_measurements": "This method missed its check: for six elements, differences between mean shifts were 0.32 V off, where 0.25 was allowed and predicting no change gives 0.44. That supports a large change's direction, and not its size. The other quantities are unchecked. No measured shift was compared for Be.", "limits": "There is no silicon channel, gate metal or fixed charge, and the layer was put at the interface by hand. The potentials have no explicit long-range electrostatics. PET-MAD's energies favour large dipoles more than r²SCAN's do, so it probably exaggerates differences between layers. The slab's free faces can set its gap. The melt's height is fixed by an assumed volume for each oxide, which the added thickness mostly repeats.", "note": "This is one small glass. Its step scatters from glass to glass by 0.6 to 1.2 V, depending on the layer, so only the mean of many is a prediction. A state's shares are as the DFT code divides it among the atoms, and another division would give other shares.", "zero_of_the_shifts": "The blank only adds HfO₂ to HfO₂, which should shift nothing, yet its vacuum step lies 0.26 ± 0.05 V from that of the stack with no layer, for an unknown cause. So the zero of these shifts is unsure by about that much, and those from the blank were mostly more negative than the measured ones. This layer's mean shift is negative from the blank and positive from the stack with no layer, so the calculation doesn't show which way it moves a threshold.", "threshold_shift_of_all_cells_V": {"mean": -0.051, "standard_error": 0.069, "cells": 128, "mean_from_the_stack_with_no_layer": 0.214}, "r2SCAN": {"vacuum_step_hafnia_less_silica_eV": -2.055, "slab_gap_eV": 3.458, "highest_filled_state_shares": {"O": 0.95, "Si": 0.0, "Hf": 0.05, "Ta": 0.01, "Be": 0.0}, "lowest_empty_state_shares": {"O": 0.37, "Si": 0.0, "Hf": 0.6, "Ta": 0.04, "Be": 0.0}, "threshold_shift_V": 0.198, "largest_force_left_eV_per_angstrom": 0.164, "dopants": {"Be": {"effective_coordination_number": 3.43, "oxygen_bond_angstrom": 1.583, "share_of_its_oxygens_on_Si": 0.29, "share_of_its_oxygens_on_Hf": 0.43}, "Ta": {"effective_coordination_number": 4.94, "oxygen_bond_angstrom": 1.927, "share_of_its_oxygens_on_Si": 0.23, "share_of_its_oxygens_on_Hf": 0.5}}, "Si_O_Si_bridges": 43, "oxygens_on_one_Si": 10, "O_O_bonds": 0}, "structure_from_the_learned_potentials": {"cell_angstrom": [10.5, 10.5, 29.0], "elements": "O O Si O Si O O O O O Si Si O O O O O O O Si O O Si O O O O O Si O O O O Si O Si O Si O O Si O O O Si O O O Si O Si Si Si Si Si O O O O O O O O O Si Si Si Si O Si O Si Hf O O O Hf Hf O O O O O O Hf Hf O O O O O O O O O O O O O O O Hf Hf O O Hf Hf O O Hf Hf O O O Hf O O Hf Hf Hf O Hf O O O O O Hf O O Hf Hf O Hf O O O O Hf Hf O O Hf Hf O O Ta O O O O Ta O Ta Be O Ta O O O Ta O O O O O Ta O Be", "tags": "0001001101111000001110110011010100000101011001001011111111001111100000001122122121212221211112212222221121111222212211221121211222112111121211121111111111111111111111111", "positions_angstrom": [[3.497, 2.172, 6.122], [4.709, 10.22, 8.449], [0.591, 2.062, 8.484], [7.348, 2.524, 8.896], [2.102, 1.363, 6.133], [1.678, 7.81, 5.025], [0.574, 1.906, 10.103], [3.577, 3.286, 11.492], [9.574, 1.588, 8.141], [8.328, 0.705, 10.483], [7.038, 3.963, 9.488], [9.552, 4.948, 11.155], [5.916, 4.093, 10.64], [1.025, 2.388, 5.467], [9.637, 4.157, 6.216], [4.038, 8.484, 5.677], [7.383, 0.137, 8.092], [5.687, 0.768, 6.282], [4.561, 7.659, 10.854], [4.426, 4.553, 11.055], [10.368, 5.959, 10.137], [10.448, 8.305, 8.758], [4.606, 1.017, 9.442], [8.414, 4.394, 10.154], [1.365, 6.654, 7.405], [8.922, 6.267, 7.836], [8.263, 7.499, 10.064], [2.306, 7.712, 9.667], [2.509, 8.99, 5.783], [8.777, 8.912, 12.347], [2.26, 10.498, 5.257], [3.278, 0.998, 10.373], [4.19, 7.248, 8.053], [8.236, 1.189, 8.96], [9.948, 6.637, 5.49], [6.011, 10.142, 7.424], [7.526, 5.428, 5.796], [3.756, 7.001, 9.6], [5.747, 3.474, 6.197], [4.395, 7.778, 13.659], [4.978, 2.168, 6.737], [6.447, 6.758, 15.642], [10.324, 3.664, 11.798], [4.911, 2.234, 8.38], [9.001, 5.64, 6.344], [6.624, 9.264, 10.98], [5.216, 6.1, 6.157], [1.629, 1.094, 7.681], [0.226, 2.086, 11.71], [0.963, 3.523, 7.844], [4.949, 7.095, 12.339], [9.522, 6.991, 9.171], [6.935, 0.318, 11.27], [3.158, 1.772, 11.823], [7.698, 8.137, 11.423], [3.744, 5.392, 9.836], [4.482, 5.55, 12.325], [1.654, 1.768, 12.392], [6.573, 4.87, 8.25], [2.074, 9.091, 7.335], [7.135, 0.532, 12.854], [5.741, 1.145, 10.6], [9.774, 1.082, 12.609], [3.932, 1.132, 13.103], [0.256, 1.341, 15.92], [6.244, 4.941, 6.643], [4.938, 7.596, 6.685], [1.471, 7.997, 8.331], [6.199, 8.6, 6.957], [1.042, 6.544, 5.806], [1.518, 5.007, 5.522], [0.704, 3.779, 6.242], [10.186, 8.607, 19.947], [7.815, 0.61, 15.359], [6.447, 6.565, 22.16], [9.947, 4.042, 21.97], [6.193, 3.734, 19.824], [8.197, 5.45, 22.452], [8.193, 9.329, 23.906], [8.23, 8.067, 20.051], [6.447, 4.041, 21.968], [7.618, 3.377, 16.026], [2.947, 6.564, 22.162], [7.15, 10.341, 17.787], [4.696, 5.451, 22.452], [1.195, 0.202, 22.438], [8.2, 6.89, 23.972], [6.497, 2.4, 18.451], [9.946, 1.322, 22.152], [1.636, 8.178, 19.167], [8.789, 2.663, 19.839], [6.284, 7.826, 18.701], [8.612, 5.704, 15.285], [4.694, 9.33, 23.91], [4.697, 6.889, 23.975], [6.28, 5.321, 18.366], [6.444, 9.293, 21.957], [4.695, 4.076, 23.921], [9.947, 6.567, 22.15], [4.694, 1.634, 23.967], [9.947, 9.296, 21.955], [6.447, 8.04, 23.543], [8.0, 6.549, 18.67], [9.121, 4.72, 17.985], [2.947, 9.291, 21.956], [6.665, 1.651, 16.691], [9.942, 4.294, 19.834], [6.646, 4.726, 13.565], [4.468, 2.812, 20.112], [1.196, 5.45, 22.451], [9.947, 8.038, 23.537], [1.197, 4.076, 23.923], [1.196, 1.634, 23.969], [10.42, 2.696, 15.134], [2.947, 8.039, 23.543], [2.946, 1.317, 22.151], [10.189, 10.466, 15.195], [1.282, 6.661, 17.795], [9.947, 2.783, 23.55], [6.446, 2.783, 23.549], [8.374, 0.113, 20.334], [10.02, 1.234, 19.342], [8.195, 4.076, 23.925], [1.114, 10.441, 20.311], [2.945, 4.04, 21.967], [9.924, 9.721, 18.37], [4.953, 4.249, 16.084], [4.695, 0.201, 22.436], [1.192, 6.889, 23.972], [6.446, 1.317, 22.154], [8.744, 9.675, 16.663], [2.827, 3.832, 19.682], [8.196, 1.634, 23.971], [2.998, 9.434, 19.956], [0.913, 2.732, 19.583], [4.645, 5.288, 20.238], [8.119, 5.243, 20.353], [1.195, 9.329, 23.909], [9.598, 4.232, 16.118], [8.196, 0.204, 22.437], [4.812, 10.334, 20.147], [2.96, 3.23, 17.754], [6.738, 9.571, 19.701], [2.946, 2.783, 23.546], [4.234, 7.717, 17.069], [3.172, 9.647, 14.946], [6.571, 4.941, 15.368], [4.86, 1.236, 15.968], [3.123, 5.913, 15.179], [1.017, 4.94, 16.613], [1.28, 5.176, 20.311], [3.384, 7.77, 15.422], [1.624, 7.802, 16.243], [8.722, 10.324, 13.697], [7.465, 5.727, 12.767], [10.109, 6.754, 19.008], [3.356, 1.013, 14.948], [4.068, 7.785, 19.958], [9.857, 1.482, 17.312], [1.818, 1.038, 16.16], [4.757, 6.615, 18.704], [3.036, 5.693, 18.202], [6.675, 7.076, 12.282], [2.842, 2.974, 14.838], [8.878, 5.788, 12.329], [8.523, 7.693, 17.055], [2.995, 4.221, 16.161], [8.34, 8.705, 14.843], [8.0, 7.26, 15.567]]}, "structure_after_r2SCAN": {"cell_angstrom": [10.5, 10.5, 29.0], "elements": "O O Si O Si O O O O O Si Si O O O O O O O Si O O Si O O O O O Si O O O O Si O Si O Si O O Si O O O Si O O O Si O Si Si Si Si Si O O O O O O O O O Si Si Si Si O Si O Si Hf O O O Hf Hf O O O O O O Hf Hf O O O O O O O O O O O O O O O Hf Hf O O Hf Hf O O Hf Hf O O O Hf O O Hf Hf Hf O Hf O O O O O Hf O O Hf Hf O Hf O O O O Hf Hf O O Hf Hf O O Ta O O O O Ta O Ta Be O Ta O O O Ta O O O O O Ta O Be", "tags": "0001001101111000001110110011010100000101011001001011111111001111100000001122122121212221211112212222221121111222212211221121211222112111121211121111111111111111111111111", "positions_angstrom": [[3.497, 2.172, 6.122], [4.709, 10.22, 8.449], [0.591, 2.062, 8.484], [7.371, 2.54, 8.91], [2.102, 1.363, 6.133], [1.678, 7.81, 5.025], [0.673, 1.942, 10.089], [3.717, 3.35, 11.506], [9.574, 1.588, 8.141], [8.373, 0.71, 10.476], [7.118, 3.997, 9.487], [9.681, 5.011, 11.096], [6.033, 4.172, 10.666], [1.025, 2.388, 5.467], [9.637, 4.157, 6.216], [4.038, 8.484, 5.677], [7.383, 0.137, 8.092], [5.687, 0.768, 6.282], [4.658, 7.694, 10.772], [4.544, 4.627, 11.078], [10.445, 5.997, 10.042], [10.448, 8.305, 8.758], [4.653, 1.02, 9.441], [8.518, 4.386, 10.155], [1.365, 6.654, 7.405], [8.922, 6.267, 7.836], [8.282, 7.536, 10.016], [2.321, 7.723, 9.667], [2.509, 8.99, 5.783], [8.884, 9.03, 12.25], [2.26, 10.498, 5.257], [3.347, 1.032, 10.39], [4.19, 7.248, 8.053], [8.236, 1.189, 8.96], [9.948, 6.637, 5.49], [6.011, 10.142, 7.424], [7.526, 5.428, 5.796], [3.772, 7.017, 9.59], [5.747, 3.474, 6.197], [4.605, 8.023, 13.492], [4.978, 2.168, 6.737], [7.282, 7.079, 15.539], [10.554, 3.802, 11.737], [4.911, 2.234, 8.38], [9.001, 5.64, 6.344], [6.66, 9.309, 11.005], [5.216, 6.1, 6.157], [1.629, 1.094, 7.681], [0.448, 2.235, 11.673], [0.963, 3.523, 7.844], [5.109, 7.182, 12.246], [9.535, 7.007, 9.136], [6.994, 0.356, 11.289], [3.33, 1.832, 11.82], [7.802, 8.224, 11.377], [3.784, 5.419, 9.879], [4.664, 5.635, 12.341], [1.838, 1.861, 12.398], [6.573, 4.87, 8.25], [2.074, 9.091, 7.335], [7.288, 0.584, 12.864], [5.8, 1.168, 10.596], [9.943, 1.266, 12.517], [4.228, 1.197, 13.016], [1.008, 1.759, 15.717], [6.244, 4.941, 6.643], [4.938, 7.596, 6.685], [1.471, 7.997, 8.331], [6.199, 8.6, 6.957], [1.042, 6.544, 5.806], [1.518, 5.007, 5.522], [0.704, 3.779, 6.242], [11.198, 9.174, 19.759], [8.348, 0.8, 15.253], [7.513, 7.073, 22.046], [11.013, 4.55, 21.856], [7.32, 4.176, 19.72], [9.262, 5.957, 22.338], [9.258, 9.836, 23.792], [9.272, 8.568, 19.924], [7.512, 4.548, 21.854], [8.558, 3.643, 15.984], [4.012, 7.072, 22.047], [8.079, 10.755, 17.724], [5.762, 5.958, 22.338], [2.261, 0.71, 22.324], [9.265, 7.398, 23.858], [7.469, 2.731, 18.438], [11.011, 1.829, 22.038], [2.623, 8.661, 19.023], [9.733, 3.174, 19.757], [7.271, 8.25, 18.673], [9.445, 5.956, 15.285], [5.76, 9.837, 23.796], [5.762, 7.397, 23.861], [7.335, 5.728, 18.199], [7.509, 9.801, 21.842], [5.76, 4.584, 23.807], [11.012, 7.075, 22.036], [5.76, 2.142, 23.852], [11.012, 9.804, 21.84], [7.513, 8.547, 23.428], [9.009, 6.993, 18.592], [10.077, 5.174, 17.938], [4.012, 9.798, 21.842], [7.446, 2.051, 16.651], [10.956, 4.774, 19.747], [7.071, 4.883, 13.728], [5.55, 3.346, 20.038], [2.261, 5.958, 22.337], [11.012, 8.545, 23.423], [2.263, 4.584, 23.809], [2.261, 2.141, 23.854], [11.287, 3.11, 14.882], [4.012, 8.547, 23.429], [4.011, 1.824, 22.036], [10.786, 10.917, 15.129], [2.35, 6.918, 17.922], [11.012, 3.291, 23.436], [7.511, 3.29, 23.434], [9.447, 0.582, 20.207], [10.962, 1.755, 19.186], [9.26, 4.583, 23.81], [2.127, 10.925, 20.165], [4.01, 4.548, 21.853], [10.862, 10.27, 18.144], [5.926, 4.352, 16.307], [5.76, 0.708, 22.322], [2.257, 7.396, 23.858], [7.511, 1.825, 22.04], [9.557, 9.986, 16.527], [3.83, 4.177, 19.61], [9.261, 2.142, 23.856], [4.028, 9.896, 19.826], [1.865, 3.194, 19.593], [5.85, 5.816, 20.214], [9.151, 5.732, 20.275], [2.26, 9.836, 23.794], [10.518, 4.514, 16.103], [9.261, 0.711, 22.323], [5.836, 10.779, 20.054], [3.837, 3.333, 17.782], [7.766, 10.019, 19.618], [4.012, 3.29, 23.432], [5.048, 7.989, 17.099], [4.278, 9.938, 15.248], [7.411, 5.232, 15.474], [5.675, 1.636, 15.898], [4.206, 6.119, 15.36], [1.995, 5.189, 16.71], [2.327, 5.692, 20.11], [4.146, 8.026, 15.434], [2.438, 7.972, 16.207], [8.992, 10.509, 13.58], [7.649, 5.841, 12.721], [11.113, 7.222, 18.925], [4.146, 1.282, 14.924], [4.997, 8.21, 19.848], [10.828, 2.234, 17.181], [2.536, 1.282, 15.948], [5.78, 7.016, 18.654], [4.131, 5.844, 18.23], [6.817, 7.123, 12.217], [3.753, 3.266, 14.848], [9.047, 5.9, 12.25], [9.434, 8.033, 16.935], [3.941, 4.424, 16.246], [9.169, 8.938, 14.742], [8.858, 7.508, 15.479]]}, "run_times": ["melt and quench of 2 cells with the learned potential PET-MAD, 64 runs (169 atoms): 2,091 to 5,476 s each on 4 vCPUs (AMD EPYC, Intel Xeon).", "r²SCAN relaxation, 128 runs (169 atoms): 141 to 1,250 s each on 16 vCPUs (AMD EPYC, Intel Xeon).", "HSE06 single point, 4 runs (169 atoms): 439 to 1,078 s each on 16 vCPUs (AMD EPYC, Intel Xeon)."]}